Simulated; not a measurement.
{"formula": "HfNb4Sb4", "space_group": "I4/m", "property": "Mössbauer parameters", "of": {"nucleus": "121Sb"}, "method": {"name": "r²SCAN", "program": "dft", "known_error": "In our tests its isomer shifts missed 16 measured ones by 0.5 mm/s on average, and its quadrupole couplings missed 83 measured ones of various elements, three of them Sb's, by 10% in the median."}, "notes": ["The parameters are for atoms at rest. Velocities are for the γ ray of 37.13 keV. The coupling is eQVzz, for the ground level's tabulated quadrupole moment Q of −543 mb (Stone, IAEA, INDC(NDS)-0833, 2021).", "The isomer shift is against InSb, from the density at the nucleus by a straight line that is fitted to the measured shifts of 16 sites. In our tests that line put InSb itself at +0.47 mm/s, and not at zero. How well it ranks similar crystals hasn't been tested.", "Spin–orbit coupling is left out, which can move the gradients at and beside Hf and Sb. In our tests it moved some heavy elements' by next to nothing, and Bi's in Bi₂Se₃ by over half."], "values": {"sites": {"Sb": {"isomer_shift_mm_per_s": 0.52, "quadrupole_coupling_mm_per_s": 6.2, "Vzz_1e21_V_per_m2": -14.1, "asymmetry": 0.07, "Vzz_axis": "at right angles to c (towards a neighbouring Nb)"}}}, "structure": {"cell": {"a": 10.485, "c": 3.577}, "sites": [["Hf", "2a", 0, 0, 0], ["Nb", "8h", 0.3064, 0.3655, 0], ["Sb", "8h", 0.0505, 0.2899, 0]], "relaxed_in": "r²SCAN", "starting_structure": "a calculated one, made by putting other elements into a structure from the Materials Project or the Crystallography Open Database and relaxing it with the learned potential PET-OMat"}, "ground_state": {"method": "r²SCAN", "program": "dft", "energy_above_hull_meV_per_atom": 52, "magnetic_order": "none"}, "notes_on_the_results": {"notes": ["By Löwdin's projections, Sb's valence shell holds 1.54 s and 3.40 p electrons, of which the p orbital along the axis of Vzz holds 1.21 electrons, and the two across it 1.10 each on average. These counts move charge from anions to cations, so they compare only between sites with like neighbours, and to about 0.03 electron. In our tests an imbalance of under 0.2 electron followed the gradient poorly. In a few test crystals an s electron was worth about −19 mm/s of shift, and a p electron +1."]}, "run_times": {"this_property": ["r²SCAN single point with electric field gradients, 2 runs (9 atoms): 14 s (1,029 k-points) and 21 s (2,187 k-points) on 16 vCPUs (AMD EPYC).", "r²SCAN single point (9 atoms, 648 k-points): 13 s on 16 vCPUs (AMD EPYC).", "Together these used 13 vCPU-minutes."]}}